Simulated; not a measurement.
{"formula": "ZnSnN2", "space_group": "I-42d", "property": "pair of antisites", "of": {"defect": "Sn and Zn on each other's sites", "charge": 0}, "method": {"name": "r²SCAN supercell, relaxed in a fixed cell", "program": "dft", "known_error": "It wasn't checked against measurement; in our tests larger cells changed it by up to 0.52 eV, and may change it by more where the two atoms aren't neighbours or leave their sites."}, "notes": ["Two nearby atoms of unlike elements, from among Sn and Zn, were exchanged in a supercell of 80 atoms that repeats every 10.6 Å, and all atoms were relaxed in the fixed cell.", "Only the neutral defect was calculated, though in a crystal with a gap a charged one may cost less.", "The values leave out spin–orbit coupling."], "caution": "The crystal's structure or ground state is in some doubt; see the notes after the results.", "structure": {"cell": {"a": 4.745, "c": 9.575}, "sites": [["Zn", "4a", 0, 0, 0], ["Sn", "4b", 0, 0, 0.5], ["N", "8d", 0.2468, 0.25, 0.125]], "relaxed_in": "r²SCAN", "starting_structure": "a calculated one from the Open Quantum Materials Database"}, "values": {"energy_to_exchange_two_nearby_atoms_eV": 1.2}, "ground_state": {"method": "r²SCAN", "program": "dft", "energy_above_hull_meV_per_atom": 8, "magnetic_order": "none"}, "notes_on_the_results": {"notes": ["The cheapest pair is Sn–Zn (3.36 Å), whose exchange takes 1.20 eV.", "The mean distance to the atoms that were nearest to each site goes from 2.07 to 2.05 Å with Zn on Sn's site (4 N) and from 2.05 to 2.07 Å with Sn on Zn's site (4 N).", "The crystal's gap in r²SCAN is 0.39 eV, and the swap leaves 2.0 electrons in it, about 0.1 eV above the valence band.", "A learned potential (PET-OMat) gave DFT its first guesses, and found no other low minimum by pushing the atoms around this pair, leaving aside any in which it goes back. Also relaxed: Sn–Zn (3.37 Å), at the same energy.", "The remaining notes are on the crystal's structure and ground state.", "The crystal lies 8 meV per atom above another structure of this formula, one from the Materials Project in space group Pna2_1.", "In r²SCAN, a gap as narrow as this crystal's is often half the real one, or less."]}, "run_times": {"this_property": ["The learned potential PET-OMat, relaxations of a supercell with an antisite pair (80 atoms, 2 defect positions): 45 s on 16 vCPUs (Intel Xeon).", "r²SCAN relaxation in a fixed cell, 3 runs (80 atoms, 12 k-points): from 55 s (4 steps) to 65 s (5 steps) on 16 vCPUs (AMD EPYC), summing to 2.9 min.", "r²SCAN single point, 7 runs: from 14 s (8 atoms, 480 k-points) to 2.1 min (80 atoms, 48 k-points) on 16 vCPUs (AMD EPYC), summing to 9.5 min.", "r²SCAN single point (8 atoms, 120 k-points): 11 s on 4 vCPUs (AMD EPYC).", "Together these used 3.5 vCPU-hours.", "Its runs, timed or not, include those on the perfect crystal."]}}